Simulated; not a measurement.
{"formula": "CaRh3ZnGa", "space_group": "P-6m2", "property": "Bader charges", "method": {"name": "r²SCAN, with Bader's analysis of the density", "program": "our DFT code", "known_error": "In our tests on over 100 crystals, our DFT code's and VASP's mean charges of an element differed by 0.01 e in the median, and by about 0.3 e at most, in perchlorates, where our DFT code's match a calculation with all the electrons."}, "notes": ["A Bader charge is not an oxidation state: in a salt it's usually smaller, and in an alloy it also counts how the atoms share the space.", "Our own script averages the atoms' charges, and gives any maximum of the density on a bond between two like atoms of a non-metal or metalloid to those atoms.", "Electrons between the atoms, as in an electride, count as an atom's unless the density has a maximum there."], "structure": {"cell": {"a": 5.502, "c": 3.876}, "sites": [["Ca", "1a", 0, 0, 0], ["Rh", "3k", 0.4998, 0.5002, 0.5], ["Zn", "1c", "1/3", "2/3", 0], ["Ga", "1e", "2/3", "1/3", 0]], "relaxed_in": "r²SCAN", "starting_structure": "a calculated one from the Open Quantum Materials Database"}, "values": {"mean_charges_e": {"Ca": 1.45, "Rh": -0.68, "Zn": 0.23, "Ga": 0.37}, "mean_basin_volumes_Å3": {"Ca": 13.8, "Rh": 20.4, "Zn": 12.9, "Ga": 13.6}}, "ground_state": {"method": "r²SCAN", "program": "our DFT code", "energy_above_hull_meV_per_atom": 77, "magnetic_order": "none"}, "run_times": {"this_property": ["Our DFT code, r²SCAN single point with Bader charges (6 atoms, 1,053 k-points): 25 s on 4 vCPUs (AMD EPYC)."]}}